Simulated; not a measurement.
{"material": "P6₃/mmc Ru(10-10) on Pmmn Cu₃Al(021)", "family": "joints between two conductors", "design": {"substrate": "Cu3Al", "film": "Ru", "fit": 1}, "method": "One abrupt interface between two stoichiometric slabs in vacuum, at 0 K, with the film strained to the substrate. Indices are on the axes of each space group's standard setting. Each crystal was relaxed beforehand in r²SCAN+rVV10 in VASP. The learned potential PET-MAD ranked its faces and endings, and with D3 chose the arrangement, and but for magnetic metals and some other magnets set the film's thinning and inner displacements and each slab's far face, which DFT holds as they are. r²SCAN+rVV10 in our DFT code (PAW, 480 eV, dipole correction) relaxed up to 6 Å on each side of the interface, and the same atoms of each slab alone, for up to three pairs of endings. The values are those of the pair with the highest work of separation less the cost of its two cuts, which is the potential's less what the bare slabs gain in DFT.", "check_against_measurements": {"summary": "The works were compared with published values for 30 pairs. The 6 pairs of solid elements, whose values rest on estimated surface energies, were 0.27 J/m² off (root mean square), but the 24 of a metal on a carbide, nitride or boride, mostly measured as liquid drops and then raised by 28% (the median by which the solid metals' calculated surface energies exceed their liquids' measured surface tensions), were 1.3 J/m² too high on average, and their differences hardly beat predicting none (1.15 against 1.26 J/m²). The work functions of 41 faces, nearly all of elements, were 0.31 eV off, and 0.11 eV too low on average. Works between other compounds, and the distance, are unchecked. About a fifth of the library was added after this comparison: most of its magnets, ordered alloys and semimetals, every crystal of over 24 atoms, and those with Pr, Nd or a noble gas.", "properties": {"work of separation": {"bar": "missed, with an error in a change of 1.18 J/m², against a bar of 0.45 and 1.44 for predicting no change", "least_change_taken_as_resolved": "1.45 J/m²"}, "contact potential": {"bar": "missed, with an error in a change of 0.41 eV, against a bar of 0.30 and 0.82 for predicting no change", "least_change_taken_as_resolved": "0.45 eV"}}}, "warnings": ["Nothing tests how far the two crystals would react in time, or whether this interface could be grown. Other faces, endings or oxygen contents can give very different values."], "substrate": {"formula": "Cu3Al", "space_group": "Pmmn", "lattice_lengths_A": [4.175, 5.096, 4.498], "face": "(021)", "cells_in_the_ending": 1, "outer_planes_before_relaxing": "Cu₃Al, Cu₃Al at 0.7 Å, Cu₃Al at 2.2 Å, Cu₃Al at 2.9 Å", "on_the_relaxed_bare_face": "each element's outermost atom lies at a depth of 0.0 Å for Al and 0.0 Å for Cu", "bare_work_function_eV": 4.74}, "film": {"formula": "Ru", "space_group": "P6_3/mmc", "lattice_lengths_A": [2.699, 2.699, 4.267], "face": "(10-10)", "cells_in_the_ending": 1, "outer_planes_before_relaxing": "Ru, Ru at 0.8 Å, Ru at 2.3 Å", "note": "The lattice lengths are the unstrained crystal's, and the bare levels the strained film's.", "bare_work_function_eV": 4.91}, "fit": "4 cells of Ru(10-10) on 1 of Cu₃Al(021), with [0001] along [100], in 43.2 Å² and 88 atoms; the film is strained by −2.1% and −4.2% in the plane and +2.1% along its normal", "values": {"work_of_separation_J_per_m2": 4.79, "shortest_distance_across_A": 2.61, "contact_potential_eV": 0.16}, "standard_errors": {}, "definitions": {"work_of_separation_J_per_m2": "The energy to part the interface into two relaxed slabs, with the film still strained.", "shortest_distance_across_A": "The shortest distance between an atom of the substrate and one of the film.", "contact_potential_eV": "The film's work function less the substrate's, on the bare faces that join."}, "search": ["the learned potential PET-MAD, with D3's dispersion, relaxed 32 placings, and has a work of separation of 5.20 J/m² for this one", "Cu₃Al ends, before relaxing and in one cell of its face, in Cu₃Al, Cu₃Al at 0.7 Å, Cu₃Al at 2.2 Å, Cu₃Al at 2.9 Å", "Ru ends, before relaxing and in one cell of its face, in Ru, Ru at 0.8 Å, Ru at 2.3 Å"], "other_endings": [], "bonding": "shortest distance across 2.61 Å (Ru–Al, the film's atom first); contacts within 1.17 times their covalent radii and 0.7 Å of both atoms' shortest: Ru–Al 13.9 per nm² at 2.61–2.71 Å, Ru–Cu 41.7 per nm² at 2.61–2.71 Å", "structure": {"cell_A": [[4.175, 0.0, 0.0], [0.0, 10.339, 0.0], [0.0, 0.0, 38.4]], "symbols": "Cu Cu Al Cu Cu Al Cu Cu Cu Cu Al Cu Cu Al Cu Cu Cu Cu Al Cu Cu Al Cu Cu Cu Cu Al Cu Cu Al Cu Cu Cu Cu Al Cu Cu Al Cu Cu Cu Cu Al Cu Cu Al Cu Cu Ru Ru Ru Ru Ru Ru Ru Ru Ru Ru Ru Ru Ru Ru Ru Ru Ru Ru Ru Ru Ru Ru Ru Ru Ru Ru Ru Ru Ru Ru Ru Ru Ru Ru Ru Ru Ru Ru Ru Ru", "substrate_atoms": 48, "positions_from_the_learned_potential_A": [[4.17, 3.38, 7.52], [4.17, 5.96, 7.53], [4.17, 8.54, 7.47], [4.17, 0.77, 7.55], [2.09, 9.83, 8.1], [2.08, 2.07, 8.01], [2.09, 4.67, 8.11], [2.09, 7.24, 8.09], [0.0, 9.83, 9.67], [4.17, 2.07, 9.67], [4.17, 4.67, 9.64], [4.17, 7.25, 9.68], [2.09, 5.96, 10.34], [2.09, 8.54, 10.33], [2.09, 0.8, 10.33], [2.09, 3.35, 10.32], [0.0, 5.95, 11.83], [0.0, 8.54, 11.85], [4.18, 0.79, 11.84], [4.17, 3.37, 11.83], [2.09, 2.1, 12.53], [2.09, 4.68, 12.53], [2.09, 7.27, 12.54], [2.09, 9.84, 12.54], [0.0, 2.05, 14.03], [0.0, 4.62, 14.03], [0.0, 7.2, 14.03], [0.0, 9.79, 14.04], [2.09, 8.52, 14.74], [2.09, 0.76, 14.74], [2.09, 3.35, 14.73], [2.09, 5.93, 14.74], [0.0, 8.52, 16.23], [0.0, 0.75, 16.22], [4.18, 3.35, 16.22], [4.17, 5.93, 16.22], [2.09, 4.64, 16.93], [2.09, 7.22, 16.95], [2.09, 9.81, 16.94], [2.09, 2.05, 16.94], [0.0, 4.67, 18.41], [4.17, 7.22, 18.41], [0.0, 9.81, 18.45], [0.0, 2.05, 18.4], [2.09, 0.77, 19.15], [2.09, 3.36, 19.16], [2.09, 5.94, 19.15], [2.09, 8.49, 19.16], [2.09, 2.06, 30.93], [0.0, 0.76, 30.18], [2.09, 0.76, 28.64], [0.0, 9.81, 27.83], [2.09, 2.06, 26.26], [0.0, 0.77, 25.45], [2.09, 0.76, 23.88], [0.0, 9.81, 23.07], [2.09, 2.05, 21.55], [4.17, 0.77, 20.72], [2.09, 4.64, 30.93], [0.0, 3.35, 30.18], [2.09, 3.35, 28.64], [0.0, 2.06, 27.83], [2.09, 4.64, 26.26], [0.0, 3.35, 25.44], [2.09, 3.35, 23.87], [0.0, 2.06, 23.09], [2.09, 4.66, 21.55], [4.17, 3.35, 20.71], [2.09, 7.23, 30.93], [0.0, 5.93, 30.18], [2.09, 5.93, 28.64], [0.0, 4.64, 27.83], [2.09, 7.23, 26.26], [0.0, 5.94, 25.45], [2.09, 5.93, 23.88], [0.0, 4.64, 23.08], [2.09, 7.23, 21.53], [4.17, 5.94, 20.73], [2.09, 9.81, 30.93], [0.0, 8.52, 30.18], [2.09, 8.52, 28.64], [0.0, 7.23, 27.83], [2.09, 9.81, 26.26], [0.0, 8.52, 25.45], [2.09, 8.52, 23.87], [0.0, 7.22, 23.08], [2.09, 9.81, 21.53], [4.17, 8.51, 20.72]], "relaxed_positions_A": [[4.17, 3.38, 7.52], [4.17, 5.96, 7.53], [4.17, 8.54, 7.47], [4.17, 0.77, 7.55], [2.09, 9.83, 8.1], [2.08, 2.07, 8.01], [2.09, 4.67, 8.11], [2.09, 7.24, 8.09], [0.0, 9.83, 9.67], [4.17, 2.07, 9.67], [4.17, 4.67, 9.64], [4.17, 7.25, 9.68], [2.09, 5.96, 10.34], [2.09, 8.54, 10.33], [2.09, 0.8, 10.33], [2.09, 3.35, 10.32], [0.0, 5.95, 11.83], [0.0, 8.54, 11.85], [4.18, 0.79, 11.84], [4.17, 3.37, 11.83], [2.09, 2.1, 12.53], [2.09, 4.68, 12.53], [2.09, 7.27, 12.54], [2.09, 9.84, 12.54], [0.0, 2.05, 14.03], [0.0, 4.62, 14.03], [0.0, 7.2, 14.03], [0.0, 9.79, 14.04], [2.09, 8.52, 14.74], [2.09, 0.77, 14.75], [2.09, 3.35, 14.74], [2.09, 5.92, 14.75], [0.0, 8.52, 16.24], [0.0, 0.74, 16.24], [4.18, 3.34, 16.23], [4.18, 5.92, 16.24], [2.09, 4.64, 16.96], [2.09, 7.22, 16.96], [2.09, 9.81, 16.97], [2.09, 2.04, 16.97], [0.0, 4.65, 18.43], [4.18, 7.2, 18.43], [0.0, 9.8, 18.48], [0.0, 2.04, 18.42], [2.09, 0.77, 19.18], [2.09, 3.35, 19.2], [2.09, 5.93, 19.18], [2.09, 8.48, 19.19], [2.08, 2.05, 30.97], [-0.0, 0.76, 30.22], [2.09, 0.76, 28.69], [0.0, 9.8, 27.88], [2.09, 2.05, 26.31], [0.0, 0.76, 25.49], [2.09, 0.76, 23.91], [0.0, 9.81, 23.08], [2.09, 2.04, 21.57], [4.18, 0.77, 20.76], [2.08, 4.64, 30.97], [-0.0, 3.34, 30.22], [2.09, 3.34, 28.69], [0.0, 2.05, 27.88], [2.09, 4.64, 26.31], [0.0, 3.34, 25.48], [2.09, 3.35, 23.9], [0.0, 2.05, 23.11], [2.09, 4.66, 21.56], [4.18, 3.34, 20.76], [2.08, 7.22, 30.97], [-0.0, 5.93, 30.22], [2.09, 5.93, 28.69], [0.0, 4.64, 27.88], [2.09, 7.22, 26.31], [0.0, 5.93, 25.48], [2.09, 5.93, 23.91], [0.0, 4.64, 23.1], [2.09, 7.22, 21.56], [4.18, 5.93, 20.76], [2.08, 9.8, 30.97], [-0.0, 8.51, 30.22], [2.09, 8.51, 28.69], [0.0, 7.22, 27.88], [2.09, 9.81, 26.31], [0.0, 8.52, 25.48], [2.09, 8.52, 23.9], [0.0, 7.22, 23.11], [2.09, 9.8, 21.54], [4.18, 8.5, 20.76]], "largest_force_eV_per_A": 0.009}, "run_times": ["structure search with the learned potential PET-MAD and D3 (88 atoms): 120 s on 16 vCPUs (AMD EPYC).", "r²SCAN+rVV10 relaxation of a slab in our DFT code, 3 runs (40 to 88 atoms): 37 to 213 s each on 16 vCPUs (AMD EPYC).", "r²SCAN+rVV10 single point of a slab in our DFT code, 3 runs (40 to 88 atoms): 26 to 217 s each on 16 vCPUs (AMD EPYC)."]}